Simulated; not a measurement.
{"formula": "Ba2PdPuO6", "space_group": "Fm-3m", "property": "effective masses", "method": {"name": "r²SCAN without spin–orbit coupling or phonons, as the bare bands' conductivity masses, averaged over each edge's carriers at 300 K", "program": "The DFT code and BoltzTraP2 26.3.1", "known_error": "We have no test on magnets or on f bands, whose masses depend strongly on the functional."}, "notes": ["The distance to the next band is the least at one k-point, among the states within 0.1 eV of the edge.", "The masses are averaged over magnetic domains.", "The moments are held in their order, which a real crystal may have lost at 300 K. Another order, even of nearly the same energy, can halve or double a heavy mass.", "In reality an actinide's 5f bands are much changed by spin–orbit coupling and by correlation, which are left out, so the figures for any edge that is made of them are only a rough guide.", "The remaining notes are on the crystal's structure and ground state.", "A partly filled 5f shell has several states in r²SCAN, and a calculation can end in one that is up to 0.1 eV per atom above the lowest, with another gap and another ranking of the magnetic orders.", "r²SCAN puts the filled 5f levels of plutonium too high and the empty ones too low, so the real gap may be much wider than r²SCAN's, as it was by 1.5 to 2 eV in our tests of three dioxides.", "The ground state's two gaps alone don't show whether spin–orbit coupling has inverted the bands.", "r²SCAN can choose the wrong magnetic order, or give one to a crystal that really has none."], "caution": "Some of these results are doubtful; see the notes after them.", "structure": {"cell": {"a": 8.398}, "sites": [["Ba", "8c", 0.25, 0.25, 0.25], ["Pd", "4a", 0, 0, 0], ["Pu", "4b", 0.5, 0.5, 0.5], ["O", "24e", 0.2462, 0, 0]], "relaxed_in": "r²SCAN", "starting_structure": "a calculated one from the Open Quantum Materials Database"}, "values": {"electron_mass_mₑ": 1.7, "electron_density_of_states_mass_mₑ": 3.0, "effective_density_of_conduction_states_at_300_K_per_cm3": 1.3e+20, "distance_to_the_next_conduction_band_of_its_spin_eV": 0.64, "hole_mass_mₑ": 0.66, "hole_density_of_states_mass_mₑ": 1.3, "effective_density_of_valence_states_at_300_K_per_cm3": 3.6e+19, "distance_to_the_next_valence_band_of_its_spin_eV": 0.18}, "ground_state": {"method": "r²SCAN", "program": "dft", "energy_above_hull_meV_per_atom": 36, "magnetic_order": "antiferromagnetic"}, "notes_on_the_results": {"notes": ["The gap of these bands, 0.13 eV, is well under HSE06's, 0.85, but HSE06 can overstate the gaps of such compounds, so either may be the nearer.", "The real crystal may be a metal, without these band edges.", "The magnetic cell is twice as large as the crystal's primitive cell. That folds the bands, so the next band can be the same one, brought from another wavevector.", "The remaining notes are on the crystal's structure and ground state.", "The ground state's moments on plutonium are the spins alone, without the orbital moments that spin–orbit coupling brings. The real moments on plutonium, and their order, may be quite different, or they may vanish.", "In its magnetic order, a distortion strains the crystal by up to 0.5% and shifts atoms by up to 0.07 Å, which is averaged out in the structure that is given."]}, "run_times": {"this_property": ["r²SCAN single point with band energies, 6 runs (20 atoms, 294 k-points, spin-polarised): from 55 s (bands at 30 k-points) to 3.6 min (bands at 320 k-points) on 16 vCPUs, summing to 11 min.", "BoltzTraP2, band interpolation and Boltzmann transport (20 atoms, 8 bands, 546 irreducible k-points): 17 s on 4 vCPUs (AMD EPYC).", "Together these used 2.9 vCPU-hours."]}}